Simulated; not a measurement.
{"formula": "YMgZnAl", "space_group": "F-43m", "property": "Bader charges", "method": {"name": "r²SCAN, with Bader's analysis of the density", "program": "our DFT code", "known_error": "In our tests on over 100 crystals, our DFT code's and VASP's mean charges of an element differed by 0.01 e in the median, and by about 0.3 e at most, in perchlorates, where our DFT code's match a calculation with all the electrons."}, "notes": ["A Bader charge is not an oxidation state: in a salt it's usually smaller, and in an alloy it also counts how the atoms share the space.", "Our own script averages the atoms' charges, and gives any maximum of the density on a bond between two like atoms of a non-metal or metalloid to those atoms.", "Electrons between the atoms, as in an electride, count as an atom's unless the density has a maximum there."], "structure": {"cell": {"a": 6.881}, "sites": [["Y", "4a", 0, 0, 0], ["Mg", "4b", 0.5, 0.5, 0.5], ["Zn", "4c", 0.25, 0.25, 0.25], ["Al", "4d", 0.75, 0.75, 0.75]], "relaxed_in": "r²SCAN", "starting_structure": "a calculated one from the Alexandria database"}, "values": {"mean_charges_e": {"Y": 1.34, "Mg": 1.53, "Zn": -1.24, "Al": -1.64}, "mean_basin_volumes_Å3": {"Y": 17.1, "Mg": 6.7, "Zn": 26.1, "Al": 31.5}}, "ground_state": {"method": "r²SCAN", "program": "our DFT code", "energy_above_hull_meV_per_atom": 108, "magnetic_order": "none"}, "run_times": {"this_property": ["Our DFT code, r²SCAN single point with Bader charges (4 atoms, 14×14×14 k-mesh): 11 s on 4 vCPUs (AMD EPYC)."]}}